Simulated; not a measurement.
{"formula": "Rb2SiAs2", "space_group": "Ibam", "property": "Seebeck coefficient against doping and temperature", "of": {"carriers": "electrons"}, "method": {"name": "Boltzmann equation at a constant relaxation time, on r²SCAN's bands with spin–orbit coupling and without rVV10", "program": "The DFT code and BoltzTraP2 26.3.1", "known_error": "In our only tests with gaps over 1 eV in r²SCAN, on three oxides and TiCoSb, whose gaps reach 2.2 eV, it fell short of all 14 measured coefficients, typically by a third."}, "notes": ["BoltzTraP2 interpolated the bands from 362 k-points that symmetry leaves distinct, and misses further points near the edges by about 2 meV.", "Each mass is that of one parabolic band with as many electrons and the same conductivity or Seebeck coefficient.", "The values without an axis are for grains of all orientations side by side.", "While one sign of carrier conducts, the coefficient depends on how the relaxation time changes with energy, and not on its length. The second set of values has scattering in proportion to the density of states, which in doped crystals missed measurements by more, nearly always falling short, and sometimes had the wrong sign.", "Doping only moves the Fermi level in the static crystal's bands, which is crude at 10²¹ per cm³. Phonon drag and polarons are left out, and whether the crystal can be so doped or so heated isn't calculated.", "The remaining notes are on the crystal's structure and ground state.", "The gap in r²SCAN+rVV10 is typically 20 to 30% too narrow, by our tests."], "caution": "Some of these results are doubtful; see the notes after them.", "values": {"net_doping_per_cm3": [1e+18, 1e+19, 1e+20, 1e+21], "seebeck_coefficient_microvolt_per_K": {"300 K": [-546, -350, -170, -79], "600 K": [-668, -470, -280, -122], "900 K": [-724, -530, -334, -152]}, "seebeck_coefficient_with_scattering_by_density_of_states_microvolt_per_K": {"300 K": [-480, -285, -104, -44], "600 K": [-581, -384, -194, -77], "900 K": [-649, -457, -264, -117]}, "seebeck_coefficient_by_axis_microvolt_per_K": {"a": {"300 K": [-534, -338, -156, -59], "600 K": [-637, -440, -248, -86], "900 K": [-686, -490, -294, -108]}, "b": {"300 K": [-528, -330, -141, -33], "600 K": [-616, -418, -226, -78], "900 K": [-672, -482, -287, -125]}, "c": {"300 K": [-555, -359, -180, -87], "600 K": [-684, -487, -296, -134], "900 K": [-739, -545, -349, -163]}}, "conductivity_over_relaxation_time_1e18_per_ohm_m_s": {"300 K": [0.037, 0.36, 3.5, 25], "600 K": [0.03, 0.3, 2.9, 24], "900 K": [0.026, 0.26, 2.5, 23]}, "conductivity_over_relaxation_time_by_axis_1e18_per_ohm_m_s": {"a": {"300 K": [0.032, 0.32, 2.9, 16], "600 K": [0.022, 0.22, 2.1, 14], "900 K": [0.016, 0.16, 1.6, 11]}, "b": {"300 K": [0.011, 0.1, 0.93, 3.3], "600 K": [0.0064, 0.063, 0.57, 3.0], "900 K": [0.0043, 0.043, 0.41, 2.8]}, "c": {"300 K": [0.067, 0.67, 6.6, 57], "600 K": [0.061, 0.61, 6.0, 56], "900 K": [0.057, 0.57, 5.6, 54]}}, "undoped_seebeck_coefficient_microvolt_per_K": {"900 K": -116}, "undoped_seebeck_coefficient_with_scattering_by_density_of_states_microvolt_per_K": {"900 K": 121}, "undoped_seebeck_coefficient_by_axis_microvolt_per_K": {"a": {"900 K": -542}, "b": {"900 K": 247}, "c": {"900 K": -75}}, "undoped_conductivity_over_relaxation_time_1e18_per_ohm_m_s": {"900 K": 0.0022}, "undoped_conductivity_over_relaxation_time_by_axis_1e18_per_ohm_m_s": {"a": {"900 K": 0.00098}, "b": {"900 K": 0.00058}, "c": {"900 K": 0.0051}}, "undoped_carriers_of_each_sign_per_cm3": {"900 K": 4.7e+16}, "fermi_level_above_the_conduction_band_bottom_eV": {"300 K": [-0.1, -0.04, 0.04, 0.17], "600 K": [-0.27, -0.15, -0.02, 0.15], "900 K": [-0.46, -0.28, -0.1, 0.12]}, "conductivity_mass_in_electron_masses": {"300 K": [0.77, 0.77, 0.81, 1.1], "600 K": [0.95, 0.95, 0.98, 1.2], "900 K": [1.1, 1.1, 1.1, 1.2]}, "seebeck_mass_in_electron_masses": {"300 K": [1.5, 1.5, 1.6, 2.7], "600 K": [1.9, 1.9, 2.0, 2.3], "900 K": [2.0, 2.0, 2.1, 2.1]}, "highest_power_factor_over_relaxation_time_1e10_W_per_m_K2_s": {"300 K": 16, "600 K": 37, "900 K": 53}, "doping_at_that_power_factor_per_cm3": {"300 K": 9e+20, "600 K": 8e+20, "900 K": 8e+20}, "seebeck_coefficient_at_that_power_factor_microvolt_per_K": {"300 K": -85, "600 K": -140, "900 K": -167}, "with_a_coefficient_of_at_least_100_microvolt_per_K": {"highest_power_factor_over_relaxation_time_1e10_W_per_m_K2_s": {"300 K": 14}, "doping_at_that_power_factor_per_cm3": {"300 K": 5e+20}, "seebeck_coefficient_at_that_power_factor_microvolt_per_K": {"300 K": -100}}, "gap_of_these_bands_eV": 1.35}, "structure": {"cell": {"a": 7.221, "b": 13.758, "c": 6.374}, "sites": [["Rb", "8j", 0.1618, 0.3549, 0], ["Si", "4a", 0, 0, 0.25], ["As", "8j", 0.162, 0.0966, 0]], "relaxed_in": "r²SCAN+rVV10", "starting_structure": "a calculated one from the Materials Project"}, "ground_state": {"method": "r²SCAN+rVV10", "program": "dft", "energy_above_hull_meV_per_atom": 0, "magnetic_order": "none"}, "notes_on_the_results": {"notes": ["The bands have a gap of 1.35 eV, against a gap of 1.35 eV without spin–orbit coupling.", "Within 0.3 eV of their bottom, the conduction bands have minima at a point near k = (0, 0, 0.56) (2 valleys) and at Γ (one valley, 0.30 eV higher). Here k is in the reciprocal axes of the conventional cell. Valleys with a barrier of under 15 meV between them count as one.", "The undoped values hang on the gap, and the coefficient above all on the assumption that electrons and holes have the same relaxation time. At 900 K the two sets disagree even in its sign, so the bands alone don't settle it. At 900 K they hold only for a perfect crystal, since a real one's defects can outnumber so few carriers. At 300 and 600 K the gap is too wide for the sums to give them.", "The highest power factor is sought among the dopings of 10¹⁷ to 10²¹ per cm³ that give the coefficient the carriers' own sign, and leave the Fermi level within 0.5 eV of the gap. At 300 K its coefficient is under 100 μV/K in size, so the carriers' own conduction of heat would leave a poor thermoelectric."]}, "run_times": {"this_property": ["r²SCAN single point, 2 runs (10 atoms): 8 s (32 k-points) and 8 s (135 k-points) on 4 vCPUs (AMD EPYC).", "r²SCAN single point with band energies, 2 runs (10 atoms, 32 k-points): 6 s (bands at 16 k-points) and 12 s (bands at 61 k-points) on 4 vCPUs (AMD EPYC).", "r²SCAN+SOC single point with band energies, 3 runs (10 atoms, 32 k-points): from 14 s (bands at 30 k-points) to 51 s (bands at 194 k-points) on 16 vCPUs (AMD EPYC), summing to 1.9 min.", "BoltzTraP2, band interpolation and Boltzmann transport (10 atoms, 8 bands, 362 irreducible k-points): 3 s on 4 vCPUs (AMD EPYC).", "BoltzTraP2, band interpolation and search for valleys (10 atoms, 8 bands, 362 irreducible k-points): 2 s on 4 vCPUs (AMD EPYC).", "Together these used 32 vCPU-minutes."]}}